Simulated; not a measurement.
{"formula": "MgPt5As", "space_group": "P4/mmm", "property": "surface energy and work function", "of": {"face": "(1 0 0)", "termination": "half a plane of MgPt2, with Pt3As at 1.97 Å beneath it as cut"}, "method": {"name": "r²SCAN on a slab", "program": "dft", "known_error": "In our r²SCAN tests, work functions were 0.2 eV too low on average and up to 0.7 (37 faces of 16 crystals), and five elements' mean surface energies within 21% of measurement; compounds' are untested."}, "notes": ["The surface stress is rough: in our test on one face of a metal, it went from 0.8 to 1.9 N/m with the mesh and the thickness.", "The cut leaves half of one plane on each side, and a face that ends in a whole plane can have very different values.", "The cut breaks 24.9 Pt–Pt (2.79 to 3.15 Å), 14.2 Mg–Pt (2.79 to 2.80 Å) and 7.1 Pt–As (2.52 Å) bonds per nm², for the two new faces together.", "The slab is bare and stoichiometric. A learned potential (PET-OMat) chose its cut and starting positions, from which r²SCAN relaxed it. A reconstruction may have been missed, and no other thickness was tried.", "The values leave out spin–orbit coupling."], "structure": {"cell": {"a": 3.948, "c": 7.126}, "sites": [["Mg", "1a", 0, 0, 0], ["Pt", "1c", 0.5, 0.5, 0], ["Pt", "4i", 0, 0.5, 0.2793], ["As", "1d", 0.5, 0.5, 0.5]], "relaxed_in": "r²SCAN", "starting_structure": "a calculated one from the Materials Project", "slab": {"atoms": 56, "thickness_A": 15.8, "surface_cell": {"a": 3.95, "b": 14.25, "gamma": 90.0}}}, "values": {"surface_energy_J_per_m2": 1.94, "work_function_eV": 4.8, "tensile_surface_stress_averaged_over_directions_N_per_m": 1.7, "outer_atoms_move_out_from_slab_middle_A": {"Mg": -0.04, "Pt": -0.1}}, "ground_state": {"method": "r²SCAN", "program": "dft", "energy_above_hull_meV_per_atom": 0, "magnetic_order": "none"}, "notes_on_the_results": {"notes": ["Another cut of this face gives 1.9 J/m², as the mean of its two sides."]}, "run_times": {"this_property": ["The learned potential PET-OMat, first guess at the structure, which DFT may not use (7 atoms): 9 s on 4 vCPUs (AMD EPYC).", "The learned potential PET-OMat, screening and relaxations of candidate slabs, 3 runs (at most 112 atoms): from 33 s (1 face) to 3.3 min (13 faces) on 16 vCPUs, summing to 5.0 min.", "r²SCAN relaxation in a fixed cell, 5 runs (cell with vacuum): from 28 s (28 atoms, 49 k-points, 5 steps) to 88 s (56 atoms, 30 k-points, 4 steps) on 16 vCPUs (AMD EPYC), summing to 5.7 min.", "r²SCAN single point, 8 runs: from 16 s (14 atoms, 10×10×10 k-mesh) to 2.0 min (56 atoms, 49 k-points, cell with vacuum) on 16 vCPUs (AMD EPYC), summing to 8.8 min.", "r²SCAN single point, 2 runs (7 atoms): 55 s (1,904 k-points) and 79 s (1,862 k-points) on 4 vCPUs (AMD EPYC).", "Together these used 5.3 vCPU-hours.", "These runs were for 5 cuts of its faces together."]}}